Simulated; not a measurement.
{"formula": "Li4AgGaAl2", "space_group": "P-4m2", "property": "orbital make-up of the electronic states", "method": {"name": "r²SCAN, with Löwdin's projections of the states", "program": "our DFT code", "known_error": "In our tests on 61 crystals, our DFT code and VASP agreed within 0.05 eV on a centre and 1 point on a share nine times in ten, but another choice of orbitals often changes a share by 10 to 60% of itself, and typically moves a centre by 0.1 eV, or by 0.3 for an early metal's d and 0.7 for a metal's p."}, "notes": ["Our DFT code projects the states on free atoms' orbitals, made orthogonal by Löwdin's method, and our own script averages over energy, so counts and shares are approximate.", "A shell's centre is the mean energy of the middle 80% of its filled states, over all its element's atoms, and its marks are the means around their 10% and 90% points. Its count includes its share of the bonds, so a formally empty shell has one too.", "Energies are from the Fermi level, and states are counted down to −12 eV, or −17 for Ga 4s, Ga 4p and Al 3p. A shell may have gaps between its marks, so its centre is a mean and needn't be a level. Weight in a distant band can pull a mark far out, and the centre too.", "Densities of states are of both spins, and are converged to about 5%, except beside narrow peaks and in dips. Those at the Fermi level are averaged over about 0.1 eV, so beside a steep edge they take in its tail.", "The rest of the states lies in shells that aren't named, such as most elements' outer s, or in no orbital, as between the atoms. Most metals' empty p shells aren't projected on, so their neighbours' counts and shares take in part of that weight."], "structure": {"cell": {"a": 4.372, "c": 6.354}, "sites": [["Li", "1a", 0, 0, 0], ["Li", "1c", 0.5, 0.5, 0.5], ["Li", "2g", 0, 0.5, 0.2528], ["Ag", "1b", 0.5, 0.5, 0], ["Ga", "1d", 0, 0, 0.5], ["Al", "2g", 0, 0.5, 0.7498]], "relaxed_in": "r²SCAN", "starting_structure": "a calculated one from the Open Quantum Materials Database"}, "values": {"filled_shells": {"Ag 4d": {"electrons_per_atom": 9.8, "centre_eV": -5.4, "lower_mark_eV": -5.9, "upper_mark_eV": -4.8}, "Ga 4s": {"electrons_per_atom": 1.1, "centre_eV": -6.67, "lower_mark_eV": -8.5, "upper_mark_eV": -2.6}, "Ga 4p": {"electrons_per_atom": 2.8, "centre_eV": -2.75, "lower_mark_eV": -6.1, "upper_mark_eV": -0.7}, "Al 3p": {"electrons_per_atom": 2.7, "centre_eV": -2.43, "lower_mark_eV": -6.1, "upper_mark_eV": -0.5}}, "states_at_the_fermi_level_per_eV_per_atom": 0.21, "mean_states_per_eV_per_atom_in_ranges_from_the_fermi_level": {"−1.5 to 0 eV": 0.29, "−0.3 to 0 eV": 0.23, "0 to 0.3 eV": 0.19, "0 to 1.5 eV": 0.15}, "shares_at_the_fermi_level_percent": {"Al 3p": 58, "Ga 4p": 13, "Ag 4d": 3, "Ga 4s": 2, "the rest": 24}, "states_at_the_fermi_level_per_eV_per_atom_of_its_element": {"Ag 4d": 0.042, "Ga 4s": 0.033, "Ga 4p": 0.22, "Al 3p": 0.49}}, "ground_state": {"method": "r²SCAN", "program": "our DFT code", "energy_above_hull_meV_per_atom": 0, "magnetic_order": "none"}, "notes_on_the_results": {"notes": ["Within 1.5 eV of the Fermi level the density of states, per eV and atom and averaged over about 0.1 eV, is highest (0.37) at the lower end of that range. Within 1.5 eV of the Fermi level it is lowest (0.075) at the upper end of that range."]}, "run_times": {"this_property": ["Our DFT code, r²SCAN single point with density of states (8 atoms, 384 k-points, 2,475-point k-mesh for the density of states): 15 s on 16 vCPUs (Intel Xeon)."]}}